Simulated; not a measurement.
{"formula": "Fe5Ni4", "space_group": "I4/mmm", "property": "magnetic ground state among collinear orders", "method": {"name": "r²SCAN", "program": "dft", "known_error": "On metals of V to Ni other than oxides and halides in our tests, it told rightly whether a magnet has a net moment or is an antiferromagnet in 82 of 96, made strong magnets' net moments 14% too large on average, and gave moments to 13 of 22 that have no magnetic order. Its competing phases and elements may have used one too. Put on one zero, their energies agreed within 0.13 meV per atom in nine of ten, but about one magnetic run in fifty ended in another state."}, "notes": ["The moments are spins alone, and a site's is that within a sphere whose radius is about 0.4 of its atom's shortest bond.", "A label such as Fe1 counts that element's sites, in the structure's order.", "Moments that are too large can reverse the polarisation's sign, as they do in iron.", "r²SCAN puts the magnetic metals Cr, Fe and Co too low in energy beside many of their compounds, so one that has been made can seem unstable, most of all where that element is among its competing phases.", "In our tests r²SCAN made most magnetic metals' net moments too large, a few by over half. A weak moment can be several times too large, and even a large one may not be real."], "caution": "Some of these results are doubtful; see the notes after them.", "structure": {"cell": {"a": 7.484, "c": 3.64}, "sites": [["Fe", "2a", 0, 0, 0], ["Fe", "8i", 0.3261, 0, 0], ["Ni", "8h", 0.3322, 0.3322, 0]], "relaxed_in": "r²SCAN", "starting_structure": "a calculated one from the Alexandria database"}, "values": {"magnetic_order": "ferromagnetic", "kind_of_order_is_decided_in_this_method": true, "net_moment_μB_per_formula_unit": 17.02, "magnetisation_T": 1.95, "site_moments_μB": {"Fe1": 2.81, "Fe2": 3.0, "Ni": 0.75}, "spin_polarisation_at_fermi_level_percent": -32, "list_of_orders": [{"order": "parallel spins", "energy_meV_per_magnetic_atom": 0}, {"order": "spins opposed in none of the Fe1–Fe2 pairs at 2.44 Å and 3/5 of the Fe2–Fe2 pairs at 2.59 Å", "energy_meV_per_magnetic_atom": 115}, {"order": "parallel spins on Fe2 with Fe1 opposed", "energy_meV_per_magnetic_atom": 117}, {"order": "spins opposed in all of the Fe1–Fe2 pairs at 2.44 Å and half of the Fe2–Fe2 pairs at 2.59 Å", "energy_meV_per_magnetic_atom": 163}]}, "ground_state": {"method": "r²SCAN", "program": "dft", "energy_above_hull_meV_per_atom": 43}, "notes_on_the_results": {"notes": ["By their coarse meshes of k-points, the list's energies can be several meV off.", "The polarisation is averaged over about 0.1 eV, and is negative since it favours the minority spin.", "This is the lowest state found from 13 collinear starts. The list's distances and energies, per Fe or Ni atom, are from rougher runs with fewer k-points, on the structure relaxed from parallel spins. With the two compared states relaxed and with the full k-points, the best other state lies 103 meV per Fe or Ni atom higher. The list leaves out further states, from +127 up."]}}